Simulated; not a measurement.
{"step": "CH3C(C)O* → CH3CC* + O*", "covered_by": "O*, 12 in the cell, or 11.2 a nm²", "face": "RuAl(100)", "about": "Part of a network of reactions for the thermal atomic layer deposition of RuAl on itself. The slab was cut from the crystal at rev-vdW-DF2's lattice (a = 2.993 Å), and is 8.8 Å thick, with its lowest 57% of atoms held and Al outermost. In rev-vdW-DF2 it had the lowest surface energy of 8 endings of 5 low-index faces that aren't polar, each in its smallest cell, at chemical potentials midway between those of the film's equilibria with its two neighbouring solids. In rev-vdW-DF2's tests of this slab with Cl, CO and an adatom, a finer k-mesh than the energies' moved an energy of adsorption by up to 0.02 eV (0.9%), a wider cell (where the site was the same) by 0.02 eV (0.9%), and more held layers by 0.02 eV (1.2%), where the percentages are of those energies' mean size.", "method": "Plane-wave PAW DFT in our DFT code. rev-vdW-DF2 made the structures and vibrations, from starts that learned potentials proposed, and r²SCAN+rVV10, optB88-vdW and RPBE are single points on those structures. optB88-vdW is close kin to rev-vdW-DF2, so their agreement shows little. RPBE has no dispersion, so it binds large fragments too weakly, to the slab and to each other. A star marks what is adsorbed. Energies are electronic, with no zero-point energy unless they say so. PET-MAD ran with D3 dispersion. The slab is Al48Ru36, with its lowest 48 atoms held, in a cell of 1.07 nm² by 25 Å, with a dipole correction. Its k-mesh is 2×2 shifted for structures and 3×3 for energies, which are extrapolated from a Gaussian smearing of 0.2 eV. Each energy had a search for lower electronic states. rev-vdW-DF2's also tested for a magnet, and the other methods have spin only where it found one. In a bond or a structure the slab's atoms are marked (s) and the layer's (l), and z is from the slab's highest atom under the layer alone. Atoms count as bonded within 1.22 times the sum of their covalent radii plus 0.1 Å, and hollows of different stacking aren't told apart. Wavenumbers are with the slab held still, so by the reduced mass the stretch of a bond to one of its atoms is too low, by up to about half where that atom is much the lighter. The layer is held still too, so the stretch of a heavy atom's bond to one of its light atoms can be several times too low. The layer's copies are spectators, and whatever the equation names is added to them. Every structure has that same count, which stay whole on the slab but are arranged anew, and its energy is taken against the layer alone, as its own search arranged it, which needn't be the lowest way. What is added can squeeze the spectators into the rest of a small cell, which can cost more than on a wide face at this coverage. Only a metal atom that is added, bare or in a complex, may bond to spectators, and not if one of its ligands is their like. Any other bond to one counts as another species, and so as another step. Whether such a layer would form, or last at a process's temperature, isn't tested here. Each reactant and product is at its lowest found, in a cell of its own with the whole layer.", "the_layer_alone_in_rev-vdW-DF2": {"copies_by_their_bonds": {"O to 3 Al": 6, "O to 2 Al": 3, "O to 2 Al and 1 Ru": 2, "O to 3 Al and 1 Ru": 1}, "it_rebuilds_the_face": "It moves atoms of the slab by up to about 1.5 Å."}, "search": "The learned potential PET-MAD began 18 scans and 40 guesses with the bonds half made, tried tops in 64 further arrangements of the spectators, and refined the lowest. DFT tried 3 of its lowest paths, and a lower one may exist. Moves between sites, of the spectators too, are taken to be faster than the step.", "known_errors": ["Against 15 barriers of small molecules on Ru, Rh, Ir and NiAl, derived from measurements (three are those of functionals that match molecular beams, one of them RPBE), the mean absolute error was 0.41 eV (46% of the mean size) in rev-vdW-DF2, 0.50 (55%) in r²SCAN+rVV10, 0.35 (39%) in optB88-vdW and 0.16 (18%) in RPBE. On average rev-vdW-DF2 put the 7 from the gas 0.56 eV (77%) too low, the 5 splittings on the surface 0.29 eV (31%) too low and the 3 recombinations 0.28 eV (22%) too high. In rev-vdW-DF2, 29 differences between them of over 0.2 eV (0.87 on average) were 58% off, and 86% had the right sign. So rev-vdW-DF2 missed our pass mark (0.2 eV and 25%, with differences under 50% off and 85% right in sign). RPBE met it. Trends between faces are barely tested. No measured case had a halogen, a precursor or a large ligand, or was on Mo or a silicide.", "That check is of clean faces. Among spectators only two values were checked, water's binding among O on Ru and CO's barrier to burning among O on Rh (with 0.44 of a layer, against the measured 0.5), and the mean absolute error was 0.18 eV (20% of the mean size) in rev-vdW-DF2, 0.33 (37%) in r²SCAN+rVV10, 0.18 (21%) in optB88-vdW and 0.27 (30%) in RPBE. These are too few for a pass.", "A lower arrangement may exist. A fragment that is no step's reactant has seldom had such a start.", "Of 161 random states and tops on covered faces, a search twice as long from another seed found one lower by over 0.1 eV for 29 (18%), by 1.12 eV at most, and only a higher one for 25. It found one for 1 of the 2 that had none.", "In 14 random cases with no spin in the narrower cells, VASP's r²SCAN+rVV10 gave the saddles' heights over their two ends within 0.008 eV of this program's on average (1.0% of their mean size), and 0.04 eV at worst."], "outcome": "The top is a saddle that was converged on DFT's forces, with a negative curvature along its mode. DFT relaxations from its two sides gave the structures before and after it. Those could stop at 0.05 eV/Å, so either may be a shelf and no true minimum.", "top_above_the_reactants_eV": {"covered": {"rev-vdW-DF2": 0.38, "optB88-vdW": 0.0}, "clean": {"rev-vdW-DF2": 1.47, "r²SCAN+rVV10": 1.63, "optB88-vdW": 1.32, "RPBE": 1.5}}, "in_rev-vdW-DF2": {"apart": {"CH3C(C)O*": "C to 2 Al and 2 Ru; O to 1 Al", "CH3CC*": "C to 3 Al and 1 Ru; C to 1 Al", "O*": "O to 3 Al"}, "along_the_path": {"before": {"eV_against_the_top_on_the_structures_mesh": -0.47, "parting_C2–O7_Å": 1.43, "bonded": "C to 3 Al and 1 Ru; C to 2 Al; O to 2 Al"}, "top": {"eV_against_the_top_on_the_structures_mesh": 0.0, "parting_C2–O7_Å": 1.99, "bonded": "C to 3 Al and 1 Ru; C to 2 Al; O to 2 Al"}, "after": {"eV_against_the_top_on_the_structures_mesh": -0.59, "parting_C2–O7_Å": 3.13, "bonded": "C to 3 Al and 1 Ru; C to 2 Al; O to 2 Al"}}, "at_the_top": {"bonds_to_the_slab_Å": {"C1–Al(s)": [2.04, 2.15, 2.43], "C1–Ru(s)": [2.09], "C2–Al(s)": [2.42, 2.48], "O7–Al(s)": [1.79, 1.8]}, "own_bonds_Å": {"C1–C2": 1.3, "C2–C3": 1.46, "C3–H4": 1.1, "C3–H5": 1.1, "C3–H6": 1.1}, "bader_charge_e": -2.43, "bader_charges_e": {"C1": -1.0, "C2": -0.24, "C3": 0.09, "H4": 0.05, "H5": 0.07, "H6": 0.06, "O7": -1.45}, "work_function_eV": {"the_layer_alone": 4.94, "with_it": 4.76}, "wavenumbers_cm-1": "239i 97 154 166 280 295 353 418 458 536 667 932 989 1009 1349 1394 1410 1713 2943 3009 3015", "to_the_nearest_spectators_Å": ["O7–O(l) 2.83", "C2–O(l) 2.93", "O7–O(l) 2.94"], "structure_Å": "C1 0.00 0.00 -0.23; C2 -0.36 0.53 0.90; C3 -0.64 0.46 2.33; H4 -0.80 -0.60 2.60; H5 0.21 0.85 2.91; H6 -1.53 1.04 2.59; O7 -0.15 2.50 0.66; Ru(s) 0.18 0.46 -2.26; Al(s) 0.13 -1.98 -0.71; Al(s) 1.41 1.97 -0.08; Al(s) -2.08 0.17 -0.77; Al(s) -1.50 3.41 -0.08; O(l) 2.33 3.62 -0.15; O(l) -2.71 1.85 -0.24; O(l) -0.07 5.31 -0.23"}}, "doubts": ["Some of these results are doubtful; see the notes after them."], "notes_on_the_results": {"doubts": ["CH3C(C)O*, with the layer, moves an atom of the slab by about 1.83 Å, so it doesn't simply lie on the face as that was cut.", "In rev-vdW-DF2 1 of 5 starts of CH3C(C)O* didn't stay as they were. The lowest of those moved an atom of the surface by 2.5 Å, 0.03 eV above the given state.", "CH3CC*, with the layer, moves an atom of the slab by about 1.99 Å, so it doesn't simply lie on the face as that was cut.", "O*, with the layer, moves an atom of the slab by about 2.04 Å, so it doesn't simply lie on the face as that was cut.", "The top, with the layer, moves an atom of the slab by about 2.0 Å, so it doesn't simply lie on the face as that was cut.", "The layer itself may not last. In rev-vdW-DF2 a structure of it in which one of the slab's atoms left its site lay 0.71 eV lower, and was set aside."]}, "run_times": ["a search for a fragment's layers with the learned potential PET-MAD (109 atoms): 3,048 s on 16 vCPUs (AMD EPYC).", "anneals by molecular dynamics, and relaxations with a learned potential, and not DFT (96 atoms): 109 s on one shared H100.", "relaxations with a learned potential, and not DFT (96 atoms): 2 s on one shared H100.", "rev-vdW-DF2 relaxation of a slab in our DFT code, 5 runs (96 atoms): 70 to 192 s each on 16 vCPUs (AMD EPYC, Intel Xeon).", "rev-vdW-DF2 single point on a slab in our DFT code, with a search for lower electronic states, 3 runs (96 to 103 atoms): 33 to 252 s each on 16 vCPUs (AMD EPYC).", "a search for a fragment's poses with the learned potential PET-MAD (91 atoms): 760 s on 16 vCPUs (AMD EPYC).", "a search for a step's saddles with the learned potential PET-MAD, 2 runs (91 to 103 atoms): 783 to 1,680 s each on 16 vCPUs (AMD EPYC, Intel Xeon).", "a search for a fragment's poses among spectators with the learned potential PET-MAD (103 atoms): 1,169 s on 16 vCPUs (Intel Xeon).", "rev-vdW-DF2 search for a saddle and its ends in our DFT code, with the learned potential PET-MAD choosing the steps (103 atoms): 1,150 s on 16 vCPUs (Intel Xeon).", "r²SCAN+rVV10 single point on a slab in our DFT code, with a search for lower electronic states, 2 runs (96 to 103 atoms): 104 to 529 s each on 16 vCPUs (AMD EPYC, Intel Xeon).", "optB88-vdW single point on a slab in our DFT code, with a search for lower electronic states, 2 runs (96 to 103 atoms): 35 to 74 s each on 16 vCPUs (AMD EPYC, Intel Xeon).", "RPBE single point on a slab in our DFT code, with a search for lower electronic states, 2 runs (96 to 103 atoms): 29 to 53 s each on 16 vCPUs (AMD EPYC).", "rev-vdW-DF2 force constants of an adsorbate by finite differences in our DFT code, 2 runs (103 atoms): 480 to 653 s each on 16 vCPUs (Intel Xeon)."]}